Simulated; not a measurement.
{"material": "HfO2 with Lu on 6.25% of the cation sites and compensating vacancies on 1.56% of the O sites, as a (001) film at 0% biaxial strain", "series": ["HfO2 with 2 X on cation sites and 1 anion vacancy, in a cell of 32 formula units, as a (001) film at 0% strain: the element X changes", "Fluorite oxides with 2 Lu on cation sites and 1 anion vacancy, in a cell of 32 formula units, as a (001) film at 0% strain: the host changes", "HfO2 with 2 Lu on cation sites and 1 anion vacancy, in a cell of 32 formula units, as a (001) film: the strain changes"], "method": "Plane-wave PAW DFT in our DFT code, with static nuclei, in a neutral periodic cell of 32 formula units, Hf30Lu2O63. Structures were searched with the learned potential PET-MAD, which also proposed the steps, and relaxed on r²SCAN+rVV10's forces at the k-point (¼, ¼, ¼). Values in r²SCAN, PBEsol and LDA are each relaxed again in that functional, on its own lattice, and HSE06's are single points on the r²SCAN+rVV10 structures. Energies, gaps and charges are taken on four k-points that include Γ, after a search for lower electronic states, which also tries spin in the main method, and in the others if the gap is narrow. A gap is between the last filled and the first empty level there, a defect's included. The smooth cutoff is centred at 570 eV, or 510 eV in HSE06. The film is a bulk cell with no surfaces, whose plane is held at this strain from the same composition's stress-free polar phase (positive is tensile). It can stretch and shear out of that plane. The polar phase's long axis is a, its polar and spacer layers alternate along b, and its polar axis is c. Space groups are those of the pure oxides. Each phase was tested for a plateau by relaxing its atoms further, towards 0.001 eV/Å, and then its cell if they moved, and any fall of over 0.5 meV per formula unit was kept. The cations are in one fixed quasi-random arrangement. Coordinations are Hoppe's effective ones, with their weighted bond lengths. PET-MAD tried each compensating vacancy or guest anion on each site in turn, separately in each stress-free phase. The search for the tetragonal phase leans against forms in which Hf and Zr lose their eighth bond, and of two searches for a sevenfold phase, one that keeps it whole is preferred to one that half collapses. Each rival phase is clamped to the same plane, in the lowest of the orientations that fit it best. The polar phase has the film's named orientation, and is listed again in its own lowest one, which is the fair match for its rivals. Lattices are in the first one's axes. The orientations that are tried follow the pure phase's shape and symmetry, so with dopants or vacancies an untried one can lie lower. The other methods keep the main one's orientations, which needn't be their lowest, as the functionals differ in how far they favour a denser one. A phase that wasn't found may last in an orientation that fits less well. Two cells' levels are lined up by the mean electrostatic potential at their O atoms. There is no vibrational, surface or interface energy.", "known_errors": ["The checks against measurements give mean differences, for r²SCAN+rVV10 unless another method is named. Our marks were set beforehand. A value's is in brackets, and changes between compositions or stresses have to be within 50% of their size, with 80% going the right way.", "The polar phase's lattice constants, against measured ones of HfO2 with Ce, Y or Zr and of ZrO2: 0.6% off on 16 values (mark 1%). This met our marks.", "The HSE06 gap, against a film of Hf0.5Zr0.5O2: 6% too high on 1 value (mark 10%). This met our marks.", "The tetragonal phase's energy over the monoclinic's at 0 K, against the heats of that change in hot HfO2 and ZrO2: 28% too high on 2 values (mark 30%); the change is 98% off. This missed our marks.", "Whether the dopants with which one lab found a high remanent polarisation (Y, La, Sr, Ba, Nd, Sm and Er) favour polar over monoclinic HfO2, at 6.25%, more than those with a low one (Al, Ga, In, Mg, Co and Ni): 42 of 42 pairs go the right way. This met our marks. The order within either group wasn't tested.", "Which way HfO2's phases move with more Y, Sr, Ba, Mg or Ce, against experiment: 5 of 6 go the right way. This met our marks. The wrong one is Mg's.", "Other dopants weren't checked, nor the effects of vacancies or strain.", "VASP's r²SCAN+rVV10 differs by 6% on 23 energies (of 36 meV per formula unit on average).", "In undoped crystals, on 33 energies (of 47 meV per formula unit on average), the differences from the RPA are 6% for r²SCAN+rVV10, 33% for r²SCAN, 13% for PBEsol, 35% for LDA and 50% for HSE06.", "A doped cell's stress-free phases are searched twice, the second time harder. So a lower form may remain.", "Another quasi-random arrangement of the dopants changed 84 energies between phases by 24% on average, and 28 meV per formula unit at most."], "energy_over_the_polar_phase_meV_per_formula_unit": {"monoclinic (P2₁/c)": {"r²SCAN+rVV10": -32.5, "r²SCAN": -46.5, "PBEsol": -47.4, "LDA": -37.7, "HSE06": -51.1, "methods_agree_on_the_sign": "yes"}, "antipolar orthorhombic (Pbca)": {"r²SCAN+rVV10": -13.6, "r²SCAN": -10.1, "PBEsol": -11.1, "LDA": -12.9, "HSE06": -10.0, "methods_agree_on_the_sign": "yes"}, "best-oriented polar": {"r²SCAN+rVV10": 0.0, "r²SCAN": 0.0, "PBEsol": 0.0, "LDA": 0.0, "HSE06": 0.0, "methods_agree_on_the_sign": "too close to tell"}}, "lowest_of_these": {"r²SCAN+rVV10": "monoclinic", "r²SCAN": "monoclinic", "PBEsol": "monoclinic", "LDA": "monoclinic", "HSE06": "monoclinic"}, "changes": {"from": "HfO2 with Lu on 6.25% of the cation sites and compensating vacancies on 1.56% of the O sites, stress-free", "the monoclinic (P2₁/c) phase's energy over that of the polar phase in the film's named orientation, in meV per formula unit": {"r²SCAN+rVV10": 6.2, "r²SCAN": 8.9, "PBEsol": 7.1, "LDA": 5.9, "HSE06": 12.1, "methods_agree_on_the_sign": "yes"}, "the antipolar orthorhombic (Pbca) phase's energy over that of the polar phase in the film's named orientation, in meV per formula unit": {"r²SCAN+rVV10": 1.7, "r²SCAN": 1.8, "PBEsol": 1.5, "LDA": 1.4, "HSE06": -0.7, "methods_agree_on_the_sign": "too close to tell"}, "the polar phase's gap, in eV": {"r²SCAN+rVV10": 0.0, "r²SCAN": 0.01, "PBEsol": 0.0, "LDA": 0.01, "HSE06": 0.0, "methods_agree_on_the_sign": "too close to tell"}, "the polar phase's last filled and first empty levels, in eV": {"HSE06": [0.0, 0.0]}}, "phases": {"polar orthorhombic (Pca2₁)": {"search": "PET-MAD relaxed 17 starts, of which 17 kept this phase, and r²SCAN+rVV10 refined 1.", "r²SCAN+rVV10": {"a_b_c_A": [5.238, 5.029, 5.067], "angles_deg": [89.7, 89.9, 90.0], "volume_per_cation_site_A3": 33.37, "by_element": {"Lu": {"coordination": 6.3, "bond_A": 2.214, "bader_charge_e": 2.21}, "Hf": {"coordination": 6.7, "bond_A": 2.129, "bader_charge_e": 2.73}, "O": {"coordination": 3.4, "bond_A": 2.132, "bader_charge_e": -1.37}}, "mean_anion_shifts_from_fluorite_A": {"tetragonal_along_a": 0.341, "polar_along_c": 0.273, "antipolar_along_c": 0.273}, "mean_stress_in_the_plane_GPa": 0.0, "rms_shift_from_the_pure_phase_A": 0.08}, "r²SCAN": {"a_b_c_A": [5.255, 5.041, 5.083], "angles_deg": [89.7, 89.9, 90.0]}, "PBEsol": {"a_b_c_A": [5.236, 5.028, 5.066], "angles_deg": [89.7, 89.9, 90.0]}, "LDA": {"a_b_c_A": [5.188, 4.987, 5.021], "angles_deg": [89.7, 89.9, 90.0]}, "gap_eV": {"r²SCAN+rVV10": 3.81, "r²SCAN": 3.91, "PBEsol": 3.42, "LDA": 3.37, "HSE06": 4.96}, "lowest_sites_found": [{"what": "anion vacancy", "bonded_sites": ["Hf", "Hf", "Lu"], "nearest_dopant_A": 2.0}]}, "monoclinic (P2₁/c)": {"search": "PET-MAD relaxed 20 starts, of which 20 kept this phase, and r²SCAN+rVV10 refined 3.", "r²SCAN+rVV10": {"a_b_c_A": [5.238, 5.029, 5.261], "angles_deg": [98.7, 90.0, 90.0], "volume_per_cation_site_A3": 34.25, "by_element": {"Lu": {"coordination": 6.3, "bond_A": 2.199, "bader_charge_e": 2.19}, "Hf": {"coordination": 6.7, "bond_A": 2.123, "bader_charge_e": 2.72}, "O": {"coordination": 3.4, "bond_A": 2.127, "bader_charge_e": -1.36}}, "mean_stress_in_the_plane_GPa": -0.9}, "r²SCAN": {"a_b_c_A": [5.255, 5.041, 5.291], "angles_deg": [98.8, 90.0, 90.0]}, "PBEsol": {"a_b_c_A": [5.236, 5.028, 5.273], "angles_deg": [99.0, 90.0, 90.0]}, "LDA": {"a_b_c_A": [5.188, 4.987, 5.226], "angles_deg": [99.0, 90.0, 90.0]}, "gap_eV": {"r²SCAN+rVV10": 4.05, "r²SCAN": 4.13, "PBEsol": 3.64, "LDA": 3.57, "HSE06": 5.21}, "last_filled_and_first_empty_levels'_shifts_from_the_polar_phase_eV": {"HSE06": [-0.07, 0.18]}, "lowest_sites_found": [{"what": "anion vacancy", "bonded_sites": ["Hf", "Hf", "Lu"], "nearest_dopant_A": 2.1}]}, "antipolar orthorhombic (Pbca)": {"search": "PET-MAD relaxed 18 starts, of which 18 kept this phase, and r²SCAN+rVV10 refined 2.", "r²SCAN+rVV10": {"a_b_c_A": [5.238, 5.029, 5.059], "volume_per_cation_site_A3": 33.32, "by_element": {"Lu": {"coordination": 6.4, "bond_A": 2.217, "bader_charge_e": 2.2}, "Hf": {"coordination": 6.8, "bond_A": 2.135, "bader_charge_e": 2.73}, "O": {"coordination": 3.4, "bond_A": 2.137, "bader_charge_e": -1.37}}, "mean_stress_in_the_plane_GPa": 1.7}, "r²SCAN": {"a_b_c_A": [5.255, 5.041, 5.073]}, "PBEsol": {"a_b_c_A": [5.236, 5.028, 5.058]}, "LDA": {"a_b_c_A": [5.188, 4.987, 5.013]}, "gap_eV": {"r²SCAN+rVV10": 3.89, "r²SCAN": 4.0, "PBEsol": 3.5, "LDA": 3.44, "HSE06": 5.05}, "last_filled_and_first_empty_levels'_shifts_from_the_polar_phase_eV": {"HSE06": [-0.09, 0.0]}, "lowest_sites_found": [{"what": "anion vacancy", "bonded_sites": ["Hf", "Hf", "Lu"], "nearest_dopant_A": 2.0}]}, "tetragonal (P4₂/nmc)": {"search": "PET-MAD relaxed 17 starts, of which 12 kept this phase, and r²SCAN+rVV10 refined 3.", "not_found": "In r²SCAN+rVV10 it relaxed to a structure nearer to the polar phase. It ended 0.11 Å rms from the pure polar phase, with 0 atoms over 0.7 Å from its sites, and 7% of the way to another variant of it. That end lies at +13.5 meV per formula unit from the polar phase."}, "non-polar orthorhombic (Pbcn)": {"search": "PET-MAD relaxed 19 starts, of which 17 kept this phase, and r²SCAN+rVV10 refined 1.", "not_found": "In r²SCAN+rVV10 it relaxed to a structure nearer to the monoclinic phase. It ended 0.12 Å rms from the pure monoclinic phase, with 0 atoms over 0.7 Å from its sites, and 17% of the way to the tetragonal phase. That end lies at -8.0 meV per formula unit from the polar phase."}, "best-oriented polar": {"search": "PET-MAD relaxed 18 starts, of which 18 kept this phase, and r²SCAN+rVV10 refined 2.", "r²SCAN+rVV10": {"a_b_c_A": [5.238, 5.029, 5.067], "angles_deg": [89.7, 89.9, 90.0], "volume_per_cation_site_A3": 33.37, "by_element": {"Lu": {"coordination": 6.3, "bond_A": 2.214, "bader_charge_e": 2.21}, "Hf": {"coordination": 6.7, "bond_A": 2.129, "bader_charge_e": 2.73}, "O": {"coordination": 3.4, "bond_A": 2.132, "bader_charge_e": -1.37}}, "mean_stress_in_the_plane_GPa": 0.0}, "r²SCAN": {"a_b_c_A": [5.255, 5.041, 5.083], "angles_deg": [89.7, 89.9, 90.0]}, "PBEsol": {"a_b_c_A": [5.236, 5.028, 5.066], "angles_deg": [89.7, 89.9, 90.0]}, "LDA": {"a_b_c_A": [5.188, 4.987, 5.021], "angles_deg": [89.7, 89.9, 90.0]}, "gap_eV": {"r²SCAN+rVV10": 3.81, "r²SCAN": 3.91, "PBEsol": 3.42, "LDA": 3.37, "HSE06": 4.96}, "last_filled_and_first_empty_levels'_shifts_from_the_polar_phase_eV": {"HSE06": [0.0, 0.0]}}}, "r²SCAN+rVV10_structure_of_the_polar_phase": {"cell_A": [[10.477, 0.0, 0.0], [0.0, 10.058, 0.0], [0.02, 0.048, 10.134]], "fractional_positions": {"Lu": "0.0135 0.0055 0.0020; 0.2301 0.5198 0.2580", "Hf": "0.0161 0.0092 0.4982; 0.9833 0.2434 0.2488; 0.9816 0.2411 0.7499; 0.0168 0.5089 0.0007; 0.0158 0.5089 0.5027; 0.9831 0.7428 0.2492; 0.9825 0.7401 0.7505; 0.2336 0.0123 0.2522; 0.2316 0.0052 0.7461; 0.2593 0.2316 0.9817; 0.2650 0.2411 0.5014; 0.2335 0.5086 0.7496; 0.2656 0.7421 0.9984; 0.2664 0.7443 0.5023; 0.5163 0.0080 0.0030; 0.5173 0.0058 0.5033; 0.5011 0.2352 0.2587; 0.4852 0.2409 0.7510; 0.5138 0.5094 0.9972; 0.5138 0.5118 0.4971; 0.4832 0.7430 0.2488; 0.4840 0.7408 0.7504; 0.7395 0.0070 0.2502; 0.7340 0.0083 0.7519; 0.7668 0.2423 0.0001; 0.7686 0.2421 0.5017; 0.7323 0.5114 0.2494; 0.7323 0.5085 0.7485; 0.7673 0.7387 0.9966; 0.7668 0.7418 0.5003", "O": "0.1411 0.1523 0.1259; 0.1178 0.1490 0.3741; 0.1313 0.1444 0.6222; 0.1207 0.1475 0.8670; 0.0725 0.4057 0.1760; 0.1792 0.4096 0.4416; 0.0642 0.4119 0.6854; 0.1867 0.4110 0.9348; 0.1262 0.6559 0.1223; 0.1148 0.6501 0.3785; 0.1339 0.6446 0.6256; 0.1168 0.6413 0.8735; 0.0681 0.9149 0.1967; 0.1877 0.9163 0.4353; 0.0656 0.9086 0.6780; 0.1874 0.9064 0.9228; 0.3838 0.1381 0.1259; 0.3715 0.1078 0.3747; 0.3846 0.1070 0.6244; 0.3678 0.0986 0.8731; 0.4213 0.3504 0.4100; 0.3158 0.3376 0.6815; 0.4281 0.3407 0.9305; 0.3832 0.6068 0.1238; 0.3709 0.6159 0.3797; 0.3826 0.6040 0.6263; 0.3665 0.6062 0.8740; 0.3203 0.8493 0.1743; 0.4342 0.8438 0.4291; 0.3190 0.8395 0.6793; 0.4375 0.8386 0.9313; 0.6377 0.1435 0.1280; 0.6220 0.1423 0.3801; 0.6345 0.1453 0.6280; 0.6135 0.1445 0.8787; 0.5544 0.4087 0.1766; 0.6761 0.4054 0.4248; 0.5646 0.4084 0.6753; 0.6798 0.4087 0.9275; 0.6314 0.6445 0.1243; 0.6168 0.6458 0.3740; 0.6314 0.6440 0.6231; 0.6176 0.6447 0.8732; 0.5655 0.9157 0.1843; 0.6848 0.9098 0.4310; 0.5663 0.9101 0.6814; 0.6822 0.9116 0.9334; 0.8810 0.1117 0.1296; 0.8681 0.1058 0.3771; 0.8835 0.1048 0.6249; 0.8613 0.1107 0.8723; 0.8141 0.3443 0.1802; 0.9311 0.3422 0.4291; 0.8161 0.3414 0.6781; 0.9347 0.3389 0.9316; 0.8810 0.6041 0.1244; 0.8648 0.6050 0.3740; 0.8816 0.6056 0.6248; 0.8656 0.5985 0.8737; 0.8175 0.8406 0.1762; 0.9330 0.8398 0.4314; 0.8143 0.8392 0.6806; 0.9296 0.8305 0.9253"}}, "run_times": ["one phase's search with PET-MAD, and its r²SCAN+rVV10 relaxations in our DFT code, 10 runs (95 atoms): 421 to 2,477 s each on 8 vCPUs (AMD EPYC).", "tighter r²SCAN+rVV10 relaxations of the phases in our DFT code, 5 runs (95 atoms): 58 to 98 s each on 8 vCPUs (AMD EPYC, AMD EPYC 9755).", "one phase's r²SCAN+rVV10 relaxations in our DFT code as a clamped film, with starts and steps from PET-MAD, 6 runs (95 atoms): 230 to 1,203 s each on 8 vCPUs (AMD EPYC 9755, Intel Xeon).", "r²SCAN+rVV10 single points in our DFT code, with a search for lower electronic states and Bader charges (95 atoms): 2,942 s on 8 vCPUs (AMD EPYC 9755).", "the phases, bands and saddle relaxed again in r²SCAN, in our DFT code, with steps from PET-MAD (95 atoms): 3,069 s on 8 vCPUs (AMD EPYC 9755).", "tighter r²SCAN relaxations of the phases in our DFT code (95 atoms): 263 s on 8 vCPUs (AMD EPYC 9755).", "r²SCAN single points in our DFT code, with a search for lower electronic states (95 atoms): 1,004 s on 8 vCPUs (AMD EPYC 9755).", "the phases, bands and saddle relaxed again in PBEsol, in our DFT code, with steps from PET-MAD (95 atoms): 3,084 s on 8 vCPUs (AMD EPYC 9755).", "tighter PBEsol relaxations of the phases in our DFT code (95 atoms): 256 s on 8 vCPUs (AMD EPYC 9755).", "PBEsol single points in our DFT code, with a search for lower electronic states (95 atoms): 249 s on 8 vCPUs (AMD EPYC 9755).", "the phases, bands and saddle relaxed again in LDA, in our DFT code, with steps from PET-MAD (95 atoms): 2,921 s on 8 vCPUs (AMD EPYC 9755).", "tighter LDA relaxations of the phases in our DFT code (95 atoms): 202 s on 8 vCPUs (AMD EPYC 9755).", "LDA single points in our DFT code, with a search for lower electronic states (95 atoms): 320 s on 8 vCPUs (AMD EPYC 9755).", "HSE06 single points in our DFT code, with a search for lower electronic states (95 atoms): 73 s on one H100."]}